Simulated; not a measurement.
{"formula": "Rb4NaTl3I8", "space_group": "R-3m", "property": "electric field gradients and quadrupole couplings", "method": {"name": "r²SCAN+rVV10", "program": "dft", "known_error": "In our tests on 74 crystals, 83 quadrupole couplings of various elements lay typically 10% from the measured ones, and within 25% four times in five, though small ones can be far off."}, "notes": ["The gradients are for atoms at rest. Vzz is the tensor's principal value of largest size. A coupling is the size of eQVzz/h, for the isotope's tabulated quadrupole moment Q (Stone, IAEA, INDC(NDS)-0833, 2021). A site's number counts its element's sites in the structure's order.", "Spin–orbit coupling is left out, which can move the gradients at and beside Tl and I. In our tests it moved some heavy elements' by next to nothing, and Bi's in Bi₂Se₃ by over half.", "We haven't compared a gradient at Tl with measurement, so the known error doesn't cover it.", "The remaining notes are on the crystal's structure and ground state.", "Without spin–orbit coupling, the gap in r²SCAN+rVV10 of a halide of Tl or Pb is typically about 10% too narrow.", "With spin–orbit coupling a gap in r²SCAN+rVV10 is usually too narrow, so it needn't be nearer the real one than the gap without."], "values": {"sites": {"Rb1": {"Vzz_1e21_V_per_m2": -0.54, "asymmetry": 0.0, "isotope": "87Rb", "quadrupole_coupling_size_MHz": 1.74, "highest_NQR_line_MHz": 0.872}, "Rb2": {"Vzz_1e21_V_per_m2": -1.05, "asymmetry": 0.66, "isotope": "87Rb", "quadrupole_coupling_size_MHz": 3.4, "highest_NQR_line_MHz": 1.82}, "Na": {"Vzz_1e21_V_per_m2": 0.07, "asymmetry": 0.0, "isotope": "23Na", "quadrupole_coupling_size_MHz": 0.177, "highest_NQR_line_MHz": 0.088}, "Tl": {"Vzz_1e21_V_per_m2": 1.9, "asymmetry": 0.69}, "I1": {"Vzz_1e21_V_per_m2": 0.24, "asymmetry": 0.0, "Vzz_axis": "along c", "isotope": "127I", "quadrupole_coupling_size_MHz": 4.07, "highest_NQR_line_MHz": 1.22}, "I2": {"Vzz_1e21_V_per_m2": 1.08, "asymmetry": 0.33, "Vzz_axis": "at right angles to c", "isotope": "127I", "quadrupole_coupling_size_MHz": 18.0, "highest_NQR_line_MHz": 5.3}}}, "structure": {"cell": {"a": 10.005, "c": 24.51}, "sites": [["Rb", "3a", 0, 0, 0], ["Rb", "9e", 0.5, 0, 0], ["Na", "3b", 0, 0, 0.5], ["Tl", "9d", 0.5, 0, 0.5], ["I", "6c", 0, 0, 0.2463], ["I", "18h", 0.1604, 0.8396, 0.5766]], "relaxed_in": "r²SCAN+rVV10", "starting_structure": "a calculated one from the Alexandria database"}, "ground_state": {"method": "r²SCAN+rVV10", "program": "dft", "energy_above_hull_meV_per_atom": 22, "magnetic_order": "none"}, "notes_on_the_results": {"notes": ["By Löwdin's projections, I1's p orbital along the axis of Vzz holds 1.84 electrons, and the two across it 1.83 each on average; I2's p orbital along the axis of Vzz holds 1.87 electrons, and the two across it 1.85 each on average. These counts move charge from anions to cations, so they compare only between sites with like neighbours, and to about 0.03 electron. In our tests an imbalance of under 0.2 electron followed the gradient poorly."]}, "run_times": {"this_property": ["r²SCAN+rVV10 single point with electric field gradients (16 atoms, 4×4×4 k-mesh): 57 s on 4 vCPUs (Intel Xeon).", "r²SCAN+rVV10 single point (16 atoms, 4×4×4 k-mesh): 81 s on 4 vCPUs (Intel Xeon).", "Together these used 9.2 vCPU-minutes."]}}